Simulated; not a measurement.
{"property": "capture of carriers at a defect's level", "host": "wurtzite ZnO", "formula": "ZnO", "space_group": "P6_3mc", "defect": "Ag on a site of Zn next to In on a site of Zn", "symbol": "Ag_Zn–In_Zn", "level": "(+1/0)", "series": ["Capture at the levels of Ag_Zn–In_Zn in wurtzite ZnO", "Capture at the (+1/0) level of Ag_Zn in wurtzite ZnO, alone and with a neighbouring defect", "Capture at the (+1/0) level of In_Zn in wurtzite ZnO, alone and with a neighbouring defect"], "method": "Every value is calculated by DFT, and not measured, in our plane-wave PAW DFT code. Each is under its method's name: the screened hybrid HSE06; DD-r²SCAN, which is r²SCAN with a share of 1/ε∞ = 0.229 of unscreened exact exchange; the middle-range hybrid HISS; or plain r²SCAN, whose gap is too narrow. The cell has 140 sites, on r²SCAN's lattice, with one mean-value k-point and smooth cutoffs centred on 510 eV (HSE06 and HISS) and 540 eV (DD-r²SCAN and r²SCAN). Each charge's start came from a search of many sites, shapes and spins in r²SCAN and HSE06, on an earlier build. HSE06 relaxed those starts. To find two states that a downhill path joins, one charge's structure is then given the other charge and relaxed. Each method relaxed both states at those spins, and followed each along the line through the minima, with closed shells kept unpolarised. Lower electronic states were searched for at both minima's structures, and not at the other points. The points take a looser SCF tolerance than the default, which moved a test's energy by under 0.2 meV. Where the carrier leaves its orbital on the defect, the difference of the two curves is extended as a straight line. Levels have Kumagai and Oba's correction (Phys. Rev. B 89, 195205), and count from that method's own band edges. The ions beyond the cell are added, as a second vibration that a point charge displaces, to the relaxation energies, Huang–Rhys factors, light, barriers and cross-sections. Cross-sections follow Alkauskas, Yan and Van de Walle (Phys. Rev. B 90, 075202), on each method's anharmonic curves. All take HSE06's electron–phonon coupling with the bands within 26 meV of the edge, uncorrected for the cell's charge, and a point charge's Sommerfeld factor at HSE06's harmonic mean mass. That analysis is by our own code. There is no spin–orbit coupling, dispersion term, vibrational entropy or narrowing of the gap by vibrations.", "lab_check": {"result": "This kind missed most of the marks that were set before it was compared with measurements. Only its levels passed. The figures are HSE06's, mostly for Si, Ge and GaN, and no gate oxide or silicon nitride was checked.", "levels": "Passed in HSE06 and DD-r²SCAN, and missed in the other two. 55 of 57 were found, and missed by 0.13 eV on average (10% of the gap), and by up to 0.67. DD-r²SCAN's missed by 0.13, HISS's by 0.18 and r²SCAN's by 0.28. Differences within a host missed by 0.14 eV, which is 90% of their mean size, though those over 0.2 eV had the right sign in 93% of pairs. The only three in oxides (Ga₂O₃ and ZnO) were all about 0.4 eV too shallow (34 to 71% of their depth). HSE06's gaps of GaN and AlN are 8% too narrow, and the other hybrids' 5 to 16% too wide. Oxides' gaps may be further off.", "relaxation_energies": "Missed. 20 were too large by 0.17 eV on average (53% of the measured mean), as an offset and not a factor, and the other hybrids' were larger still. In GaN about 0.07 eV of that comes from how the measured ones are defined. Changes within a host were good to 28%, and those over 0.1 eV had the right sign in 96% of pairs. Ten phonon energies were 37% too low, largely as they leave out the ions beyond the cell.", "light": "Missed. All 16 energies were too low, by 0.45 eV on average (17%; DD-r²SCAN's missed by 12% and HISS's by 11%) and by up to 1.3 in ZnO, though changes over 0.2 eV within a host all had the right sign. Ten widths in GaN were within 11% on average, but their order was unreliable.", "cross_sections": "Missed badly. 30 of 44 got a value. The 16 that release under three times their relaxation energy were off by a median factor of 10, and by up to 10⁵. The other 14 were off by a median factor of about 6,000, and by up to 10¹⁰ or more, nearly all too low, as were all 7 at attractive centres.", "barriers": "Missed. The cross-sections' own had a value for only 11, which missed by 0.02 eV on average, or as much as their size. Of the 16 classical barriers on the curves, 8 were under 0.1 eV, and the rest were 0.12 to 2.3 eV. So a high barrier or a small cross-section here doesn't show that the real capture is slow."}, "known_error": "A random sample, of 69 levels of 25 defects, was repeated in HSE06 in a cell about twice as large, at one k-point. In gaps over 2 eV the levels moved by 0.3% of the gap on average, the relaxation energies by 1.5% of their mean and the barriers by 5% of theirs. In narrower gaps those were 1.3%, 7% and 27%, the last mostly in a few cases. Cross-sections typically moved under twofold, but at worst by over 10⁵ (in Ge). By the later, fuller set of those repeats, about one in nine distances between the minima, and one in seven Huang–Rhys factors, moved by 10% or more. Searching 26 crossings in all coordinates changed their barriers by about 20% of their mean, and lowered 5 by over 0.1 eV. In a small cell, VASP's HSE06 repeated 172 sums of the two relaxation energies to 0.3% of their mean in the wider gaps, and to 0.5% in the narrower. In one more it ended in another electronic state, and was 55% higher. A barrier that rests on an extended curve is rough. Searching 61 defects again, with three times the random moves, found a lower state at 7 of their 183 stable charges (4%).", "definitions": "Q is the mass-weighted distance along the straight line from the higher charge's minimum (x = 0) to the lower's (x = 1). A charge's relaxation energy is its energy at the other's structure above its own minimum. Its phonon energy is from the cell's curvature along Q about that minimum, and its Huang–Rhys factor counts the phonons in its relaxation. A barrier on the curves is the least classical energy at which the two states meet, with the carrier at its band's edge. Tunnelling or a crossing off the line can make a real activation energy far lower, and a repulsive centre's field adds to it. Marcus's is (released − λ)²/4λ, for the mean relaxation energy λ, where the two are within twofold. A capture is inverted if it releases more than the final charge's relaxation energy. Light's energies are vertical ones, between the level and that band's edge. They're given where they lie in the gap and both charges keep the carrier on the defect, and don't show that it glows. A width is at half height, for a Gaussian. It takes one vibration along the line for all those in the cell, and so is narrower than they would give wherever soft and stiff ones both take part. A cross-section is for direct capture by many phonons alone, into one final structure, and is the coefficient over √(3kT/m), with the density-of-states mass. It leaves out capture through excited or hydrogen-like states, other vibrations, Auger capture and light, so a real one can be far larger. The carrier is taken to be in its band, though many oxides trap holes by themselves. A host's atom between the sites, with an empty site beside it, has sometimes just swung aside by about 1 Å, with its bonds whole. A small v is a vacancy.", "notes_with_values_in_HSE06_unless_they_name_another_method": ["Some of these results are doubtful; see the notes after them."], "band_gap_eV": {"HSE06": 2.54, "DD-r²SCAN": 3.35, "HISS": 3.46, "r²SCAN": 1.26}, "level_above_valence_band_eV": {"HSE06": 0.81, "DD-r²SCAN": 1.16, "HISS": 1.13, "r²SCAN": 0.18}, "distance_between_the_minima_u½Å": {"HSE06": 4.63, "DD-r²SCAN": 4.37, "HISS": 3.97, "r²SCAN": 4.81}, "longest_move_of_an_atom_Å": {"HSE06": 0.34, "DD-r²SCAN": 0.34, "HISS": 0.32, "r²SCAN": 0.37}, "part_of_each_relaxation_energy_from_ions_beyond_the_cell_eV": 0.21, "states": [{"charge": 1, "net_spin_μB": 1, "structure_in_HSE06": "One Ag lies 0.40 Å from a 4-fold site of Zn, with 4 O at 2.07 to 2.38 Å. One In lies on a 4-fold site of Zn, with 4 O at 2.01 to 2.06 Å. Those two atoms are 3.55 Å apart.", "relaxation_is_a_rough_one_from_an_extended_curve_in": "r²SCAN", "relaxation_energy_eV": {"HSE06": 0.75, "DD-r²SCAN": 0.79, "HISS": 0.9, "r²SCAN": 0.55}, "phonon_energy_meV": {"HSE06": 16, "DD-r²SCAN": 18, "HISS": 21, "r²SCAN": 12}, "Huang_Rhys_factor": {"HSE06": 36.0, "DD-r²SCAN": 36.0, "HISS": 36.0, "r²SCAN": 31.0}}, {"charge": 0, "net_spin_μB": 0, "structure_in_HSE06": "One Ag lies on a 4-fold site of Zn, with 4 O at 2.25 to 2.36 Å. One In lies on a 4-fold site of Zn, with 4 O at 2.00 to 2.06 Å. Those two atoms are 3.34 Å apart.", "relaxation_energy_eV": {"HSE06": 0.88, "DD-r²SCAN": 0.93, "HISS": 1.03, "r²SCAN": 0.63}, "phonon_energy_meV": {"HSE06": 17, "DD-r²SCAN": 18, "HISS": 21, "r²SCAN": 13}, "Huang_Rhys_factor": {"HSE06": 43.0, "DD-r²SCAN": 43.0, "HISS": 43.0, "r²SCAN": 35.0}}], "electron_capture": {"reaction": "Ag_Zn–In_Zn(+1) + e⁻ → Ag_Zn–In_Zn(0)", "centre": "attractive", "energy_released_eV": {"HSE06": 1.74, "DD-r²SCAN": 2.19, "HISS": 2.33, "r²SCAN": 1.08}, "Marcus's_barrier_eV": {"HSE06": 0.26, "DD-r²SCAN": 0.52, "HISS": 0.48, "r²SCAN": 0.1}, "emitted_light_eV": {"HSE06": 0.86, "DD-r²SCAN": 1.26, "HISS": 1.3, "r²SCAN": 0.45}, "its_width_at_0_K_eV": {"HSE06": 0.37, "DD-r²SCAN": 0.38, "HISS": 0.42, "r²SCAN": 0.32}, "absorbed_light_that_frees_the_carrier_eV": {"HSE06": 2.49, "DD-r²SCAN": 2.98, "HISS": 3.23}, "doubts_on_the_cross_section": "An attractive centre often captures much faster through its hydrogen-like states.", "direct_multiphonon_cross_section_at_300_K_cm²": {"HSE06": 6.2e-17, "DD-r²SCAN": 1.3e-19, "HISS": 3.2e-19, "r²SCAN": 4.1e-15}, "its_range_among_the_hybrids_in_decades": 2.7, "in_HSE06": {"coupling_eV_per_u½Å": 0.061, "coupling_taken_at": "Ag_Zn–In_Zn(+1)", "Sommerfeld_factor_at_300_K": 8.9, "coefficient_at_300_K_cm³_per_s": 1.5e-09, "cross_section_cm²": {"150 K": 1.1e-17, "450 K": 2.2e-16}, "its_activation_energy_near_300_K_eV": 0.08}}, "hole_capture": {"reaction": "Ag_Zn–In_Zn(0) + h⁺ → Ag_Zn–In_Zn(+1)", "centre": "neutral", "energy_released_eV": {"HSE06": 0.81, "DD-r²SCAN": 1.16, "HISS": 1.13, "r²SCAN": 0.18}, "barrier_rests_on_an_extended_curve_in": "HSE06, DD-r²SCAN, HISS and r²SCAN", "barrier_on_the_curves_eV": {"HSE06": 0.0, "DD-r²SCAN": 0.04, "HISS": 0.01, "r²SCAN": 0.07}, "Marcus's_barrier_eV": {"HSE06": 0.0, "DD-r²SCAN": 0.03, "HISS": 0.01, "r²SCAN": 0.07}, "emitted_light_eV": {"HSE06": 0.05, "DD-r²SCAN": 0.37, "HISS": 0.24}, "absorbed_light_that_frees_the_carrier_eV": {"HSE06": 1.69, "DD-r²SCAN": 2.09, "HISS": 2.16, "r²SCAN": 0.81}, "direct_multiphonon_cross_section_at_300_K_cm²": {"HSE06": 9.6e-16, "DD-r²SCAN": 3.3e-16, "HISS": 5.1e-16, "r²SCAN": 6.5e-17}, "its_range_among_the_hybrids_in_decades": 0.5, "in_HSE06": {"coupling_eV_per_u½Å": 0.0036, "coupling_taken_at": "Ag_Zn–In_Zn(+1)", "Sommerfeld_factor_at_300_K": 1.0, "coefficient_at_300_K_cm³_per_s": 8.6e-09, "cross_section_cm²": {"150 K": 1.6e-15, "450 K": 6.7e-16}, "its_activation_energy_near_300_K_eV": -0.02}}, "agreement_between_methods": {"the_level_lies": {"in the gap's lower half": "HSE06, DD-r²SCAN, HISS and r²SCAN"}, "the_lower_barrier_on_the_curves_is": {"the hole's": "HSE06, DD-r²SCAN and HISS", "neither, within 0.05 eV or both too high": "r²SCAN"}, "the_electron's_capture_is": {"inverted": "HSE06, DD-r²SCAN, HISS and r²SCAN"}, "the_hole's_capture_is": {"inverted": "HSE06, DD-r²SCAN and HISS", "not inverted": "r²SCAN"}, "range_of_λ_among_the_hybrids_as_percent_of_its_mean": 17}, "atoms_in_HSE06": {"orbital_that_takes_the_carrier": "By Löwdin's projections at x = 0.5 and one k-point, which can make like atoms differ, it has 39% on Ag1 (mostly d), 21% on O7 (mostly p), 13% on O6 (mostly p) and 13% on O5 (mostly p), and 2% on the half of the atoms that is furthest from the defect.", "columns": "atom | place at x = 0, in Å from the defect's middle | move to x = 1, in Å | moments at x = 0 and 1, in μB | Bader charges likewise", "nearest_atoms": ["Ag1 | 0.96 1.49 -0.05 | -0.20 -0.12 0.25 | 0.44 0.00 | 0.91 0.56", "In1 | -0.96 -1.49 0.05 | 0.01 0.00 0.02 | 0.00 0.00 | 1.87 1.86", "O1 | -1.07 0.40 -0.63 | -0.11 -0.05 -0.05 | 0.01 0.00 | -1.27 -1.27", "O2 | 0.71 -2.51 -0.56 | 0.01 0.02 0.00 | 0.00 0.00 | -1.29 -1.30", "O3 | -2.65 -2.49 -0.56 | 0.01 -0.01 0.00 | 0.00 0.00 | -1.30 -1.30", "O4 | -0.96 -1.50 2.11 | -0.01 -0.01 0.02 | 0.00 0.00 | -1.30 -1.30", "O5 | 0.57 3.46 -0.57 | 0.07 0.01 -0.08 | 0.14 0.00 | -1.20 -1.28", "O6 | 2.45 0.15 -0.56 | 0.04 0.06 -0.09 | 0.14 0.00 | -1.21 -1.28", "O7 | 0.69 1.32 2.11 | -0.05 -0.03 0.34 | 0.18 0.00 | -1.19 -1.28", "Zn1 | 3.95 1.27 0.10 | -0.05 0.02 -0.01 | 0.00 0.00 | 1.31 1.31", "Zn2 | 0.63 3.22 -2.54 | 0.03 -0.04 0.00 | 0.01 0.00 | 1.31 1.31", "Zn3 | 2.30 0.32 -2.54 | -0.02 0.04 -0.01 | 0.01 0.00 | 1.31 1.31"]}, "curves_in_HSE06": {"columns": "x | Q in u½Å | the cell's energy in eV above its own minimum, of Ag_Zn–In_Zn(+1) | of Ag_Zn–In_Zn(0). Brackets mark a point that the curve leaves out, as one charge's electrons are changing their state there or before it, and a dash one that wasn't obtained.", "points": ["-1.78 | -8.24 | 2.610 | (4.472)", "-1.33 | -6.17 | 1.414 | 3.166", "-0.90 | -4.15 | 0.615 | 2.159", "-0.46 | -2.13 | 0.156 | 1.351", "0.00 | 0.00 | 0.000 | 0.671", "0.25 | 1.16 | 0.042 | 0.388", "0.50 | 2.31 | 0.161 | 0.176", "0.75 | 3.47 | 0.344 | 0.045", "1.00 | 4.63 | (0.546) | 0.000", "1.45 | 6.69 | (0.989) | 0.141", "1.92 | 8.89 | (1.543) | 0.592", "2.43 | 11.23 | – | 1.393", "2.97 | 13.72 | – | 2.618"]}, "host_crystal": {"primitive_cell_Å": ["3.2354 0.0000 0.0000", "-1.6177 2.8020 0.0000", "0.0000 0.0000 5.2115"], "supercell_matrix": [[2, 4, -1], [1, -3, -1], [-4, -3, -1]], "nearest_image_Å": 12.4, "means_over_directions_in_r²SCAN": {"optical_permittivity": 4.36, "static_permittivity": 9.08, "mean_longitudinal_optical_phonon_meV": 70}, "masses_of_one_band_and_valley_in_HSE06": {"electron": {"density_of_states": 0.25, "harmonic_mean": 0.25}, "hole": {"density_of_states": 1.7, "harmonic_mean": 0.7}}}, "notes_on_the_results": {"notes_with_values_in_HSE06_unless_they_name_another_method": ["This Ag_Zn–In_Zn(0) lies 0.02 eV above the lowest that was found at that charge. The level between the two charges' lowest states is at 0.79 eV from the valence band's edge.", "In HSE06, DD-r²SCAN and HISS the carrier changes its orbital on the defect between the minima. The curves keep to one orbital, so barriers beyond that change are less sure."]}, "run_times": ["HSE06 relaxation and search for lower electronic states in our DFT code, 3 runs (140 atoms): 21 to 25 s each on one H100.", "HSE06 in our DFT code: both charges' relaxations, the points of both curves, and the searches for lower electronic states (140 atoms): 176 s on one H100.", "HSE06 relaxation of the perfect supercell, and band edges in the primitive cell, in our DFT code (140 atoms): 13 s on one H200.", "HSE06 electron–phonon couplings with the band edges in our DFT code (140 atoms): 118 s on one H100.", "DD-r²SCAN in our DFT code: both charges' relaxations, the points of both curves, and the searches for lower electronic states (140 atoms): 272 s on one H100.", "DD-r²SCAN relaxation of the perfect supercell, and band edges in the primitive cell, in our DFT code (140 atoms): 17 s on one H200.", "HISS in our DFT code: both charges' relaxations, the points of both curves, and the searches for lower electronic states (140 atoms): 347 s on one H100.", "HISS relaxation of the perfect supercell, and band edges in the primitive cell, in our DFT code (140 atoms): 26 s on one H200.", "r²SCAN in our DFT code: both charges' relaxations, the points of both curves, and the searches for lower electronic states (140 atoms): 776 s on 32 vCPUs (AMD EPYC 9755).", "r²SCAN relaxation of the perfect supercell, and band edges in the primitive cell, in our DFT code (140 atoms): 12 s on 32 vCPUs (AMD EPYC)."]}